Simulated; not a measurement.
{"formula": "La3N2Cl3", "space_group": "Cmcm", "property": "effective masses", "method": {"name": "r²SCAN+rVV10 without spin–orbit coupling or phonons, as the bare bands' conductivity masses, averaged over each edge's carriers at 300 K", "program": "The DFT code and BoltzTraP2 26.3.1", "known_error": "In our tests against HSE06 with spin–orbit coupling, r²SCAN's mean masses were 8% off for the electrons of 12 semiconductors and 13% off for the holes of nine, which were mostly too light."}, "notes": ["A carrier's mass is the harmonic mean over directions.", "The distance to the next band is the least at one k-point, among the states within 0.1 eV of the edge.", "Values are capped at 50 mₑ. A heavier mass is only rough, and the interpolation's noise can make it far too light.", "Coordinates of k are in the reciprocal axes of the conventional cell.", "The remaining notes are on the crystal's structure and ground state.", "The gap in r²SCAN+rVV10 is typically 20 to 30% too narrow, by our tests."], "caution": "The crystal's structure or ground state is in some doubt; see the notes after the results.", "values": {"electron_mass_mₑ": 1.1, "electron_masses_by_direction_mₑ": {"along a": 0.56, "along b": 1.5, "along c": 2.5}, "electron_density_of_states_mass_mₑ": 1.2, "effective_density_of_conduction_states_at_300_K_per_cm3": 3.2e+19, "conduction_bottom_at": "zone-boundary point k = (0, 1, 0)", "distance_to_the_next_conduction_band_eV": 0.0, "hole_mass_mₑ": 2.7, "hole_masses_by_direction_mₑ": {"along a": 0.96, "along c": 13, "along b": "over 50"}, "hole_density_of_states_mass_mₑ": 7.4, "effective_density_of_valence_states_at_300_K_per_cm3": 5e+20, "valence_top_at": "near k = (0.51, 0, 0)", "distance_to_the_next_valence_band_eV": 0.0}, "structure": {"cell": {"a": 3.947, "b": 13.314, "c": 13.571}, "sites": [["La", "4c", 0, 0.2003, 0.25], ["La", "8f", 0, 0.1456, 0.5394], ["N", "8f", 0, 0.2638, 0.0881], ["Cl", "4c", 0, 0.8606, 0.25], ["Cl", "8f", 0, 0.449, 0.6202]], "relaxed_in": "r²SCAN+rVV10", "starting_structure": "a calculated one from the Alexandria database"}, "ground_state": {"method": "r²SCAN+rVV10", "program": "dft", "energy_above_hull_meV_per_atom": 39, "magnetic_order": "none"}, "notes_on_the_results": {"notes": ["Holes, whose edge lies at a point near k = (0.51, 0, 0): 0.96 mₑ along a, 12.9 along c and 130 along b, with a harmonic mean of 2.67. Their density-of-states mass, with all bands and valleys, is 7.37 mₑ. At the edge's own wavevector, the next band lies 0.04 eV lower. Among the states within 0.1 eV of the edge, that vertical distance falls to zero.", "The remaining notes are on the crystal's structure and ground state.", "The crystal's strongest bonds, judged by their lengths, formed layers before its relaxation, and now form a three-dimensional network."]}, "run_times": {"this_property": ["r²SCAN+rVV10 single point with band energies, 5 runs (16 atoms, 24 k-points): from 16 s (bands at 183 k-points) to 26 s (bands at 320 k-points) on 16 vCPUs, summing to 1.9 min.", "r²SCAN+rVV10 single point with band energies (16 atoms, 24 k-points, bands at 1 k-point): 12 s on 4 vCPUs (AMD EPYC).", "BoltzTraP2, band interpolation and Boltzmann transport (16 atoms, 6 bands, 396 irreducible k-points): 5 s on 4 vCPUs (AMD EPYC).", "Together these used 31 vCPU-minutes."]}}